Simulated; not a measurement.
{"formula": "CaY2Au4Al", "space_group": "R-3m", "property": "orbital make-up of the electronic states", "method": {"name": "r²SCAN, with Löwdin's projections of the states", "program": "our DFT code", "known_error": "In our tests on 61 crystals, our DFT code and VASP agreed within 0.05 eV on a centre and 1 point on a share nine times in ten, but another choice of orbitals often changes a share by 10 to 60% of itself, and typically moves a centre by 0.1 eV, or by 0.3 for an early metal's d and 0.7 for a metal's p."}, "notes": ["Our DFT code projects the states on free atoms' orbitals, made orthogonal by Löwdin's method, and our own script averages over energy, so counts and shares are approximate.", "A shell's centre is the mean energy of the middle 80% of its filled states, over all its element's atoms, and its marks are the means around their 10% and 90% points. Its count includes its share of the bonds, so a formally empty shell has one too.", "Energies are from the Fermi level, and states are counted down to −12 eV, or −17 for Y 4d and Al 3p. A shell may have gaps between its marks, so its centre is a mean and needn't be a level. Weight in a distant band can pull a mark far out, and the centre too.", "Densities of states are of both spins, and are converged to about 5%, except beside narrow peaks and in dips. Those at the Fermi level are averaged over about 0.1 eV, so beside a steep edge they take in its tail.", "The rest of the states lies in shells that aren't named, such as most elements' outer s, or in no orbital, as between the atoms. Most metals' empty p shells aren't projected on, so their neighbours' counts and shares take in part of that weight.", "The empty d shell of Ca is projected on for the shares, and not for the counts.", "The d shells of Ca and Y are wide enough to take in part of the neighbours' states, so their weight in the filled states and at the Fermi level can be too high.", "These states are calculated without spin–orbit coupling, which would split Au 5d."], "structure": {"cell": {"a": 4.925, "c": 24.443}, "sites": [["Ca", "3a", 0, 0, 0], ["Y", "6c", 0, 0, 0.2453], ["Au", "6c", 0, 0, 0.1241], ["Au", "6c", 0, 0, 0.3881], ["Al", "3b", 0, 0, 0.5]], "relaxed_in": "r²SCAN", "starting_structure": "a calculated one from the Alexandria database"}, "values": {"filled_shells": {"Y 4d": {"electrons_per_atom": 2.3, "centre_eV": -2.78, "lower_mark_eV": -5.9, "upper_mark_eV": -0.3}, "Au 5d": {"electrons_per_atom": 9.6, "centre_eV": -4.99, "lower_mark_eV": -5.8, "upper_mark_eV": -4.0}, "Al 3p": {"electrons_per_atom": 2.6, "centre_eV": -3.1, "lower_mark_eV": -6.3, "upper_mark_eV": -0.4}}, "states_at_the_fermi_level_per_eV_per_atom": 0.47, "mean_states_per_eV_per_atom_in_ranges_from_the_fermi_level": {"−1.5 to 0 eV": 0.43, "−0.3 to 0 eV": 0.45, "0 to 0.3 eV": 0.35, "0 to 1.5 eV": 0.41}, "shares_at_the_fermi_level_percent": {"Y 4d": 46, "Al 3p": 14, "Au 5d": 8, "Ca 3d": 7, "the rest": 24}, "states_at_the_fermi_level_per_eV_per_atom_of_its_element": {"Ca 3d": 0.28, "Y 4d": 0.87, "Au 5d": 0.076, "Al 3p": 0.54}}, "ground_state": {"method": "r²SCAN", "program": "our DFT code", "energy_above_hull_meV_per_atom": 92, "magnetic_order": "none"}, "notes_on_the_results": {"notes": ["Within 1.5 eV of the Fermi level the density of states, per eV and atom and averaged over about 0.1 eV, is highest (0.57) at −0.85 eV. It stays above half of that from −1.18 to +0.23 eV. Within 1.5 eV of the Fermi level it is lowest (0.19) at +0.30 eV."]}, "run_times": {"this_property": ["Our DFT code, r²SCAN single point with density of states, 2 runs (8 atoms, 9×9×9 k-mesh, 16×16×16 k-mesh for the density of states): 44 s each on 16 vCPUs (Intel Xeon).", "Of these, the runs added for the analysis of the shells (methods run: r²SCAN) used 12 vCPU-minutes.", "Of these, the runs added for the analysis of the Fermi level (methods run: r²SCAN) used 12 vCPU-minutes.", "A calculation may also rest on runs that weren't added for it."]}}